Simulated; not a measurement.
{"formula": "HfP2S6", "space_group": "Fdd2", "property": "piezoelectric response", "method": {"name": "r²SCAN+rVV10, from the Berry phases and stresses of strained cells, the Born charges and the vibrations at Γ, at 0 K, with the response to a field in r²SCAN", "program": "dft", "known_error": "In our tests of r²SCAN on three crystals like wurtzite, d₃₃ was 2 to 20% from the measured one, and a soft crystal's coefficients, or those whose electrons' and atoms' parts largely cancel, can be much further off."}, "notes": ["The coefficients are the independent ones of one domain, in Voigt's notation, with x along a and y in the plane of a and b. e is for a held strain, and d for a free crystal.", "The values leave out spin–orbit coupling.", "The remaining notes are on the crystal's structure and ground state.", "The gap in r²SCAN+rVV10 is typically 20 to 30% too narrow, by our tests."], "caution": "Some of these results are doubtful; see the notes after them.", "structure": {"cell": {"a": 7.678, "b": 11.352, "c": 21.563}, "sites": [["Hf", "8a", 0, 0, 0], ["P", "16b", 0.1121, 0.0615, 0.1615], ["S", "16b", 0.0137, 0.2226, 0.9858], ["S", "16b", 0.0091, 0.2254, 0.1694], ["S", "16b", 0.012, 0.2726, 0.331]], "relaxed_in": "r²SCAN+rVV10", "starting_structure": "a calculated one from the Materials Project"}, "values": {"largest_longitudinal_e_C_per_m2": null, "largest_longitudinal_d_pC_per_N": null, "largest_shear_d_pC_per_N": null, "size_of_hydrostatic_d_pC_per_N": null, "largest_longitudinal_g_mV_m_per_N": null, "largest_thickness_coupling_k2_percent": null, "largest_shear_thickness_coupling_k2_percent": null, "largest_clamped_film_e31f_C_per_m2": null, "largest_harvesting_figure_GPa": null, "e_C_per_m2": null, "d_pC_per_N": null}, "ground_state": {"method": "r²SCAN+rVV10", "program": "dft", "energy_above_hull_meV_per_atom": 0, "magnetic_order": "none"}, "notes_on_the_results": {"notes": ["The numbers that follow are only as calculated, and are too unsure to count as results. With the atoms free, the lowest eigenvalue of the elastic constants, which counts a shear's constant twice, is 0.0 GPa. That rests on soft vibrations, a small error in which would change it greatly, so the calculation can't tell whether the crystal is mechanically stable.", "Piezoelectric stress coefficients, with x along a and y in the plane of a and b: e₁₅ = −0.02, e₂₄ = 0.04, e₃₁ = 0.01, e₃₂ = 0.02 and e₃₃ = 0.15 C/m². Strain coefficients, for a free crystal, as calculated but too unsure to count: d₁₅ = −1360, d₂₄ = 5.0, d₃₁ = 0.8, d₃₂ = −1.5 and d₃₃ = 3.2 pC/N.", "Elastic constants, with the atoms free and no field: C₁₁ = 17.2, C₁₂ = 9.4, C₁₃ = 3.7, C₂₂ = 22.4, C₂₃ = 15.9, C₃₃ = 53.1, C₄₄ = 8.0, C₅₅ = 0.0 and C₆₆ = 10.3 GPa.", "The longitudinal e is largest in size along c, at +0.15 C/m². Of that, +0.10 comes from the electrons with the atoms held, and +0.05 from the atoms' shifts.", "A plate's most nearly longitudinal thickness vibration has a coupling k² of up to 0.5%, with the plate's normal along c. Along it, the static permittivity with the cell held is 9.9, and the stiffness against stretching is 53 GPa. A shear thickness vibration's k² is too unsure to count as a result, since a small error in the forces would change it by more than a quarter.", "A clamped film's transverse coefficient e₃₁,f is too unsure to count as a result, since a small error in the forces would change it by more than a quarter.", "The strain coefficients d are too unsure to count one by one, since together they would change by more than a quarter with C₁₁, C₂₂, … C₆₆ each 1 GPa stiffer and the vibrations stiffer by their likely error. Most of that change comes from the elastic constants. So stiffened, the largest longitudinal d would be 2.9 pC/N, a plate's largest voltage coefficient g would be 50.3 mV m/N and the largest shear coefficient would be 8.9 pC/N. The hydrostatic coefficient, which is the polarisation that an equal pressure on all sides gives, is less sensitive, and is 2.4 pC/N in size. The least principal strain coefficient for a field along the polar axis is too unsure to count as a result, since a small error in the forces would change it by more than a quarter.", "Those oversensitive figures came out as follows: the shear k² 39.6%, e₃₁,f 0.64 C/m², e₃₁,f²/ε 6.6 GPa, the largest longitudinal d 522.5 pC/N, a plate's largest g 6342.4 mV m/N, the largest shear coefficient 1360.0 pC/N and the least principal strain coefficient −1.5 pC/N."]}, "run_times": {"this_property": ["r²SCAN+rVV10 finite-difference Γ-point phonons with their ground state (18 atoms, 32 k-points): 2.0 min on 16 vCPUs (AMD EPYC).", "r²SCAN DFPT permittivity and Born charges with their ground state (18 atoms, 32 k-points, 32-point k-mesh for the density and further k-points of its own for the field's response): 76 s on 4 vCPUs (Intel Xeon Platinum 8488C).", "r²SCAN+rVV10 single point with Berry-phase polarisation (18 atoms, 4×4×4 k-mesh): 2.0 min on 4 vCPUs (AMD EPYC).", "r²SCAN+rVV10 single point with Berry-phase polarisation, 6 runs (18 atoms, 4×4×4 k-mesh): 46 to 61 s each on 16 vCPUs (AMD EPYC), summing to 5.3 min.", "Together these used 2.2 vCPU-hours."]}}